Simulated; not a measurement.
{"formula": "Ir4Ge5", "space_group": "P-4c2", "property": "spin–orbit splittings at the band edges", "method": {"name": "r²SCAN with spin–orbit coupling", "program": "dft", "known_error": "In our tests on 11 semiconductors with no atom heavier than tellurium, r²SCAN's split-off energies were typically 5% under the measured ones (in Carrier and Wei, arXiv:cond-mat/0403409), while its gaps are usually too narrow, and its spin splittings have had only one test against measurement (Sakano et al., arXiv:1205.3005)."}, "notes": ["The bands, and so the gap, were made self-consistent with spin–orbit coupling, with no atom moved.", "Coordinates of k are in the reciprocal axes of the conventional cell.", "The remaining notes are on the crystal's structure and ground state.", "In an intermetallic compound, boride, carbide or silicide of a transition metal, the gap in r²SCAN can be too wide as well as too narrow."], "caution": "Some of these results are doubtful; see the notes after them.", "values": {"r²SCAN_gap_without_the_coupling_eV": 0.22, "r²SCAN_gap_with_the_coupling_eV": 0.2, "valence_top_at": "near k = (0.12, 0.12, 0)", "conduction_bottom_at": "Γ", "valence_spin_splitting_meV": 8, "conduction_spin_splitting_meV": 0, "conduction_spin_splitting_coefficient_α_eV_Å": 0.13}, "structure": {"cell": {"a": 5.643, "c": 18.365}, "sites": [["Ir", "2a", 0, 0, 0.25], ["Ir", "2c", 0, 0, 0], ["Ir", "4h", 0.5, 0.5, 0.1361], ["Ir", "4i", 0, 0.5, 0.0557], ["Ir", "4i", 0, 0.5, 0.3237], ["Ge", "4e", 0.3222, 0.3222, 0.25], ["Ge", "8j", 0.1465, 0.2252, 0.6448], ["Ge", "8j", 0.1961, 0.341, 0.4445]], "relaxed_in": "r²SCAN", "starting_structure": "a calculated one from the Materials Project"}, "ground_state": {"method": "r²SCAN", "program": "dft", "energy_above_hull_meV_per_atom": 0, "magnetic_order": "none"}, "notes_on_the_results": {"notes": ["r²SCAN's gap with the coupling, 0.20 eV, is well under HSE06's with spin–orbit coupling, 0.41, which can make the spin splittings many times too large.", "Without the coupling, neither edge is a threefold level that lies clear of the other bands, so no split-off energy is given.", "Spins at the valence edge: the band's two branches lie 8.0 meV apart. The edge lies 0.189 Å⁻¹ from Γ, where time reversal makes them meet, and 114 meV higher than the band there. That is more than the splitting, so the edge has been moved by something else, and no linear coefficient describes it.", "Spins at the conduction edge: the band's two branches lie within 1 meV of each other. Near Γ they part by 2αk, with a linear coefficient α of 0.13 eV Å across [0 0 1] and next to nothing along it. The spins turn the opposite way to k as k goes round the point, in Dresselhaus's pattern. Their component along any one axis makes up at most 50% of their squared length, with each direction of k weighted by its splitting squared. Rashba's pattern makes up 0% of the spins' squared length, with the same weights.", "The remaining notes are on the crystal's structure and ground state.", "Learned potentials relaxed some other structures of this formula and put them higher, and DFT didn't calculate them, so one may still be lower.", "The ground state's band edges weren't searched for again with spin–orbit coupling, so its gap with that may be too wide."]}, "run_times": {"this_property": ["r²SCAN+SOC single point with band energies (36 atoms, 32 k-points, with a search for the band edges over many further k-points): 6.3 min on 16 vCPUs (AMD EPYC)."]}}